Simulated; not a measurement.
{"formula": "KMoO(PO4)Cl", "space_group": "P4/nmm", "property": "relaxed structure and formation energy", "method": {"name": "r²SCAN+U (U = 2.7 eV on Mo)", "program": "dft", "known_error": "On oxides and halides with a U in our tests, it missed measured formation enthalpies by 0.03 eV per atom and volumes by 1% on average. Its competing phases and elements may have used one too. Put on one zero, their energies agreed within 0.13 meV per atom in nine of ten, but about one magnetic run in fifty ended in another state."}, "notes": ["A learned potential took the relaxation's first steps, and DFT finished it. No distortion of lower symmetry was looked for, except any that an order of spins or orbitals brings, so the crystal may be unstable against one.", "The hull is built from a list of measured and predicted phases of these elements, in the same method. Most of those were relaxed by a learned potential and then loosely by DFT, which in a few left the potential's cell as it was.", "The energies of the metals with a U, and of O₂, F₂ and Cl₂, each have a shift that is fitted to measured formation enthalpies.", "A label such as O1 counts that element's sites, in the structure's order.", "The formation energy is relative to bcc K, Mo's fitted energy, black P (measured enthalpies usually start from red P or else from white P, which lies higher), O₂'s fitted energy and Cl₂'s fitted energy.", "Our list of phases has no other structure of this formula, so none was compared.", "Its gap is called direct or indirect in the zone of the magnetic cell, which is twice as large as the crystal's primitive cell and folds its bands.", "The gap in r²SCAN+U may be too narrow, but a U on Mo or W can also open a gap in a crystal that is really a metal.", "r²SCAN+U can choose the wrong magnetic order, or give one to a crystal that really has none.", "A U can give moments to a compound with one d electron that really has none, as it does the metal SrVO₃, and VO₂, whose ions really pair."], "caution": "Some of these results are doubtful; see the notes after them.", "values": {"formation_energy_eV_per_atom": -2.25, "energy_above_hull_meV_per_atom": 0, "band_gap_eV": 2.34, "gap_is_direct": true, "least_direct_gap_eV": 2.34, "density_g_per_cm3": 3.05, "volume_Å3_per_atom": 17.04, "magnetic_order": "antiferromagnetic", "kind_of_order_is_decided_in_this_method": true, "net_moment_μB_per_formula_unit": 0.0, "dimensions_of_bonding": 3, "is_polar": false, "nearest_neighbours_Å": {"P–O": 1.54, "Mo–O": 1.66, "Mo–Cl": 2.61, "K–O": 2.99}, "neighbours": {"K": "4 O at 2.99 Å and 4 Cl at 3.25 Å", "Mo": "5 O (1 at 1.66 and 4 at 2.04 Å) and 1 Cl at 2.61 Å [MoO₅Cl octahedron, uneven bonds, angles 83 to 97°]", "P": "4 O at 1.54 Å", "O1": "1 Mo at 1.66 Å", "O2": "1 P at 1.54 Å, 1 Mo at 2.04 Å (P–O–Mo 135°) and 1 K at 2.99 Å", "Cl": "1 Mo at 2.61 Å and 4 K at 3.25 Å"}, "lowest_mixture_of_other_formulas": [{"formula": "MoO(PO4)", "space_group": "P4/n", "share_of_atoms": 0.778, "formation_energy_eV_per_atom": -2.251, "structure_is_from": "the Materials Project"}, {"formula": "KCl", "space_group": "Fm-3m", "share_of_atoms": 0.222, "formation_energy_eV_per_atom": -2.226, "structure_is_from": "the Materials Project"}], "energy_above_that_mixture_meV_per_atom": -5}, "structure": {"origin_choice": 2, "cell": {"a": 6.464, "c": 7.342}, "sites": [["K", "2a", 0.75, 0.25, 0], ["Mo", "2c", 0.25, 0.25, 0.4073], ["P", "2b", 0.75, 0.25, 0.5], ["O", "2c", 0.25, 0.25, 0.6332], ["O", "8i", 0.25, 0.5625, 0.3716], ["Cl", "2c", 0.25, 0.25, 0.0518]], "relaxed_in": "r²SCAN+U (U = 2.7 eV on Mo)", "before_relaxation": {"source": "a calculated one from the Materials Project", "space_group": "P4/nmm", "origin_choice": 2, "cell": {"a": 6.554, "c": 7.43}, "sites": [["K", "2a", 0.75, 0.25, 0], ["Mo", "2c", 0.25, 0.25, 0.4047], ["P", "2b", 0.75, 0.25, 0.5], ["O", "2c", 0.25, 0.25, 0.6338], ["O", "8i", 0.25, 0.5637, 0.3716], ["Cl", "2c", 0.25, 0.25, 0.055]]}}, "notes_on_the_results": {"notes": ["In a separate calculation of its elastic constants at 0 K, a strain lowered the structure's energy, so it came out mechanically unstable. These values are for it undistorted.", "The relaxed crystal is itself among the listed phases, one from the Materials Project, and the Materials Project or the COD lists a sample in its space group.", "Occupations of the d shells' natural orbitals, out of 1 for each spin, with U = 2.7 eV on Mo: Mo, majority 0.97, 0.44, 0.36 × 2, 0.33 and minority 0.41, 0.32, 0.29 × 2, 0.17.", "The electrons with a U may settle in several states, and this is the lowest that a search found in this cell."]}, "run_times": {"relaxation_and_ground_state": ["r²SCAN+U single point, 13 runs: from 5 s (18 atoms, 36 k-points, light settings) to 22 s (18 atoms, 128 k-points, spin-polarised) on 4 vCPUs (AMD EPYC), summing to 3.0 min.", "r²SCAN+U single point, 3 runs (36 atoms, spin-polarised): from 12 s (16 k-points, light settings) to 23 s (4×4×4 k-mesh) on 16 vCPUs (AMD EPYC), summing to 48 s.", "r²SCAN+U search for the lowest filling of the orbitals, 2 runs (spin-polarised, light settings): 21 s (18 atoms, 8 k-points) and 21 s (36 atoms, 9 k-points) on 4 vCPUs (AMD EPYC).", "r²SCAN+U relaxation (18 atoms, 36 k-points, spin-polarised, 6 steps): 10 s on 16 vCPUs (AMD EPYC).", "r²SCAN+U single point with band energies, 3 runs (36 atoms, 4×4×4 k-mesh, spin-polarised): from 29 s (bands at 11 k-points) to 48 s (bands at 56 k-points) on 16 vCPUs (AMD EPYC), summing to 1.9 min.", "Together these used 60 vCPU-minutes."]}}